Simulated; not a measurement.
{"formula": "Sr4MnTi3O12", "space_group": "Im-3m", "property": "orbital make-up of the electronic states", "method": {"name": "r²SCAN+U (U = 1.7 eV on Mn and 1.4 eV on Ti), with Löwdin's projections of the states", "program": "our DFT code", "known_error": "In our tests on eleven compounds of Cr to Ni, VASP's U, which acts on other orbitals than our DFT code's, gave the d states 1 to 9 points more of the valence edge, in one made the lowest empty state another band's, and moved the d states' centre up by up to 0.4 eV and the anion's p down by up to 0.6 in the five where those were compared, while another choice of orbitals often changes a share by 10 to 60% of itself."}, "notes": ["Our DFT code projects the states on free atoms' orbitals, made orthogonal by Löwdin's method, and our own script averages over energy, so counts and shares are approximate.", "A shell's centre is the mean energy of the middle 80% of its filled states, over all its element's atoms, and its marks are the means around their 10% and 90% points. Its count includes its share of the bonds, so a formally empty shell has one too.", "What a shell has below the lowest energy that is counted, as in the 2s bands of N, O and F, is left out, so its count can be short.", "Energies are from the valence-band top, and states are counted down to −12 eV. A shell may have gaps between its marks, so its centre is a mean and needn't be a level. Weight in a distant band can pull a mark far out, and the centre too.", "The U lowers the filled states of the shell that it acts on and raises the empty ones, so these figures depend on its size.", "The shares of the highest filled and the lowest empty state are means over any states that are degenerate with them. Those within 0.3 eV can differ, since a flatter band nearby can outweigh that state.", "The rest of the states lies in shells that aren't named, such as most elements' outer s, or in no orbital, as between the atoms. Most metals' empty p shells aren't projected on, so their neighbours' counts and shares take in part of that weight.", "The empty d shell of Sr is projected on for the shares, and not for the counts.", "The d shell of Sr is wide enough to take in part of the neighbours' states, so its weight in the filled states can be too high.", "The remaining notes are on the crystal's structure and ground state.", "In our tests on oxides, the gap in r²SCAN with a U missed measured ones by 0.5 eV on average, and was about as often too wide as too narrow.", "r²SCAN+U can choose the wrong magnetic order, or give one to a crystal that really has none."], "structure": {"cell": {"a": 7.763}, "sites": [["Sr", "8c", 0.25, 0.25, 0.25], ["Mn", "2a", 0, 0, 0], ["Ti", "6b", 0, 0.5, 0.5], ["O", "12d", 0.25, 0, 0.5], ["O", "12e", 0.2462, 0, 0]], "relaxed_in": "r²SCAN+U (U = 1.7 eV on Mn and 1.4 eV on Ti)", "starting_structure": "a calculated one from the Alexandria database"}, "values": {"filled_shells": {"Mn 3d": {"electrons_per_atom": 4.8, "centre_eV": -4.1, "lower_mark_eV": -5.2, "upper_mark_eV": -1.2}, "Ti 3d": {"electrons_per_atom": 1.9, "centre_eV": -3.45, "lower_mark_eV": -4.6, "upper_mark_eV": -1.7}, "O 2p": {"electrons_per_atom": 5.1, "centre_eV": -2.35, "lower_mark_eV": -4.4, "upper_mark_eV": -0.6}}, "shares_within_0.3_eV_of_the_valence_band_top_percent": {"O 2p": 97, "Sr 4d": 2, "the rest": 1}, "shares_within_0.3_eV_of_the_conduction_band_bottom_percent": {"Mn 3d": 51, "O 2p": 24, "Ti 3d": 15, "the rest": 10}, "shares_of_the_highest_filled_state_percent": {"O 2p": 99, "the rest": 1}, "shares_of_the_lowest_empty_state_percent": {"Mn 3d": 52, "O 2p": 20, "Ti 3d": 17, "the rest": 11}}, "ground_state": {"method": "r²SCAN+U", "program": "our DFT code", "energy_above_hull_meV_per_atom": 3, "magnetic_order": "antiferromagnetic"}, "run_times": {"this_property": ["Our DFT code, r²SCAN+U single point with density of states, 2 runs (40 atoms, 48 k-points, 405-point k-mesh for the density of states, spin-polarised): 2.4 to 2.5 min each on 16 vCPUs (AMD EPYC).", "Of these, the runs added for the analysis of the shells (methods run: r²SCAN+U) used 40 vCPU-minutes.", "Of these, the runs added for the analysis of the band edges (methods run: r²SCAN+U) used 39 vCPU-minutes.", "A calculation may also rest on runs that weren't added for it."]}}